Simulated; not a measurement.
{"property": "core-level binding energies and their shifts (XPS)", "surface": "α-cristobalite SiO₂(101) with 2.4 OSiMe₃ and 2.4 OH per nm²", "species": "AlMeCl2 (dichloro(methyl)aluminium), adsorbed whole. Its Al is bonded to 1 O of the surface. It accepts 1 hydrogen bond.", "structure_from": "r²SCAN+rVV10 in our DFT code relaxed it, after a search with a learned potential. It's the lowest structure found in which the adsorbate stays whole, and its reactions, which may lead lower, weren't searched for. In that functional it lies at -1.42 eV from the clean slab and the free adsorbate.", "series": ["Core levels after adsorption of the methylaluminium chlorides on α-cristobalite SiO₂(101) with 2.4 OSiMe₃ and 2.4 OH per nm², changing the number of Cl", "Core levels after adsorption of compounds of Al on α-cristobalite SiO₂(101) with 2.4 OSiMe₃ and 2.4 OH per nm², changing the ligands", "Core levels after adsorption of AlMeCl2 on the metals, nitrides and oxides that meet in selective deposition, changing the surface"], "slab": "The slab was cut from the bulk crystal, with two sheets of tetrahedra. Its lowest layers are held at the bulk's places, and their cut bonds are capped with H. Its top was annealed with the learned potential PET-MAD-S 1.6, and r²SCAN+rVV10 then chose among several forms. SiMe₃ took the place of H in half of the silanols. Here its cell has 64 O, 36 Si, 51 H, 13 C, Al and 2 Cl in all, on 1.63 nm², which makes 0.61 of the added species per nm². The groups are crowded, and this is one of several ways to place them.", "definition": "A binding energy is the energy that takes one electron out of that atom's core shell, with the other electrons relaxed and the nuclei held, as in the main line of an X-ray photoelectron spectrum (XPS). It counts from the clean face's vacuum level, with the substrate's own lines held where they are on the clean face, as spectra are aligned in practice. A measured spectrum counts from the sample's Fermi level, and so lies several eV lower, so it's the distances between the lines here, the substrate's included, that compare with one. A shift is this line less the other, so that a positive one is a higher binding energy. Its initial-state part is the change in the depth of the shell's Kohn–Sham level without a hole, and its final-state part is the rest, which is negative where the hole is better screened. Satellites, multiplets and vibrations are left out.", "method": "Plane-wave PAW DFT in VASP 6.6.1, in r²SCAN, HSE06 and PBEsol, all on that one structure, with a cutoff of 450 eV, real-space projectors, Gaussian smearing of 0.05 eV, the Γ point, and the Coulomb kernel cut off across the vacuum. The PAW files are O, Si_GW, H, C, Al_GW and Cl_GW. Each energy is the difference of two self-consistent total energies, with and without the hole (ΔSCF). The hole is spherical and has no spin, and the rest of the core is frozen. The runs have no spin. The electron leaves the slab. Our own classical correction turns the thin slab, with a hole in every cell, into a thick solid with one hole. It treats the hole as a charge in a layered dielectric (after Komsa and Pasquarello, Phys. Rev. Lett. 110, 095505, 2013), whose permittivity is the slab's own answer to a field in r²SCAN. With a hole the bands' fillings are held, with few or no empty bands, so VASP's warnings of too few bands and of their order are expected. The energy is minimised until a step gains under 3 meV, or for at most 16 steps (twice, if those still gain over 30), in PBEsol from the ground state's orbitals, and then in each other functional from the last one's. That aims at the state which grows out of the ground state, though where the hole pulls an empty level down, electrons can drift into it. Charges are Bader's, from critic2, and count the hole's own. They're only a rough guide to a shift, since a hole makes its atom's basin swell, and the border between two atoms of one element moves easily. So a species' gain of Bader electrons overstates what the hole draws from the slab, most of all where its atom is bonded to the surface. A bond here is a distance within about 0.4 Å of the sum of two covalent radii.", "scale": "The calculation gives only differences, so each functional is made to match one measured line of each element, which no shift depends on: Al 2p3/2 at 72.7 eV from the Fermi level in aluminium (as given by Preobrajenski et al., 2021), with HSE06 made to match r²SCAN on AlCl3 gas instead; Cl 2p3/2 at 207.39 eV in HCl gas (as given by Beach, 1985); C 1s at 290.84 eV in CH4 gas (as given by Wang and Chong, 2025); O 1s at 539.9 eV in H2O gas (as given by Ozaki et al., 2016); Si 2p3/2 at 107.1 eV in SiH4 gas (our estimate from the 107.3 eV that Ozaki et al., 2016 give for Si 2p, which we take for the doublet's centre). ", "known_errors": "Our lab check was on OH, water and small molecules on oxides, half of them on TiO₂. r²SCAN missed 14 measured shifts between two lines of one element in one sample by 0.30 eV on average, or 11% of their mean size (HSE06 by 0.31 eV and PBEsol by 0.29 eV), and by 1.1 at most, and had the right sign in 14 of the 14 of 0.2 eV or more. It missed 4 distances between lines of unlike elements by 0.34 eV on average, or 0.16% (HSE06 by 0.26 eV and PBEsol by 0.53 eV), and by 0.5 at most. That met our own marks. It had no case like this one, with such a species on this sort of substrate, so these values' errors may be larger. The scale of Al is set in a metallic crystal, and carries over to other materials less well. On such scales r²SCAN's binding energies of gases were off from measurements by -0.1 to +0.1 eV for Sn, -1.2 to -0.3 eV for Ti, -1.1 to -0.3 eV for Cr, +0.3 to +0.4 eV for Fe and +0.2 to +0.9 eV for Co (at most 0.3%), and no other element was tested. A distance between such a line and another element's has that error too, and shifts between like compounds should be surer. On the molecules by which we chose the PAW files, r²SCAN's shifts differed on average from those of all-electron PySCF, whose whole core relaxes, by 0.15 eV for Al (6%; 6 molecules; 0.09 eV in the final-state part alone), 0.09 eV for Cl (3%; 7 molecules; 0.03 eV in the final-state part alone), 0.05 eV for C (1%; 10 molecules; 0.03 eV in the final-state part alone), 0.03 eV for O (2%; 8 molecules; 0.05 eV in the final-state part alone) and 0.18 eV for Si (7%; 6 molecules; 0.11 eV in the final-state part alone). In tests on a few insulators and semiconductors, a line moved by 0.03 eV on average and 0.16 at most with the holes twice as far apart, at the same coverage (21 holes, in PBEsol); by 0.03 eV on average and 0.10 at most with a thicker slab (9 holes, in PBEsol); by 0.01 eV on average and 0.08 at most with a finer k-mesh (15 holes, in PBEsol); by 0.03 eV on average and 0.13 at most with a cutoff of 600 eV and exact projectors (9 holes, in r²SCAN). Between our thin slabs of one compound, the distance of the substrate's own lines from each other varies by up to about 0.4 eV (0.7 in SrTiO₃). No shift of a surface species from a free molecule was checked against measurements, and such a one also has the error of the face's vacuum level. The lines are for this coverage, and include the field of the species in the other cells. In three PBEsol tests outside metals, a quarter of the coverage moved a line by 0.14 to 0.37 eV, or 14 to 27% of the species' change to the vacuum level. A line also depends on its structure: bonds 0.02 Å shorter moved one molecule's Hf 4f by 0.22 eV.", "substrate": {"about": "Its own lines are of a hole on one atom near the clean slab's middle, which is only 7 Å under its outermost atoms, moved by their initial-state shifts to the mean of that element's atoms there.", "binding_energy_eV": {"Si 2p3/2": {"r²SCAN": 107.84, "HSE06": 107.87, "PBEsol": 107.58}, "O 1s": {"r²SCAN": 537.27, "HSE06": 537.23, "PBEsol": 537.22}}, "electronic_permittivity_in_the_slab's_middle_in_r²SCAN": 2.2, "change_of_the_vacuum_level_from_the_clean_face's_in_r²SCAN_eV": 0.4}, "lines": [{"line": "Al 2p3/2", "atom": "Al1", "which_is": "Al in AlMeCl2, bonded to C and 2 Cl, and to O of the surface", "atoms_like_it_with_itself": 1, "bond_lengths_ang": {"C": [1.94], "Cl": [2.13, 2.15], "surface O": [1.92]}, "height_over_the_clean_face's_outermost_heavy_atom_ang": -1.7, "binding_energy_eV": {"r²SCAN": 79.41, "HSE06": 79.36, "PBEsol": 79.18}, "shifts": [{"from": "free AlMeCl2's Al bonded to C and 2 Cl", "eV": {"r²SCAN": -2.13, "HSE06": -2.18, "PBEsol": -2.2}, "initial-state_part_in_r²SCAN_eV": -1.16, "final-state_part_in_r²SCAN_eV": -0.97}], "in_r²SCAN": {"bader_charge_without_and_with_the_hole_e": [2.36, 2.52], "species'_gain_of_bader_electrons_with_the_hole": 0.16, "correction_for_the_hole's_images_already_included_eV": 2.15}}, {"line": "Cl 2p3/2", "atom": "Cl2", "which_is": "Cl in AlMeCl2, bonded to Al", "atoms_like_it_with_itself": 2, "bond_lengths_ang": {"Al": [2.13]}, "height_over_the_clean_face's_outermost_heavy_atom_ang": -2.3, "binding_energy_eV": {"r²SCAN": 203.64, "HSE06": 203.59, "PBEsol": 203.61}, "shifts": [{"from": "free AlMeCl2's Cl bonded to Al", "eV": {"r²SCAN": -2.25, "HSE06": -2.29, "PBEsol": -2.3}, "initial-state_part_in_r²SCAN_eV": -1.18, "final-state_part_in_r²SCAN_eV": -1.07}], "in_r²SCAN": {"bader_charge_without_and_with_the_hole_e": [-0.81, -0.01], "species'_gain_of_bader_electrons_with_the_hole": 0.12, "range_of_the_like_atoms'_initial-state_shifts_from_this_one_eV": [0.0, 0.19], "correction_for_the_hole's_images_already_included_eV": 2.12}}, {"line": "C 1s", "atom": "C3", "which_is": "C in AlMeCl2, bonded to 3 H and Al", "atoms_like_it_with_itself": 1, "bond_lengths_ang": {"H": [1.09, 1.09, 1.09], "Al": [1.94]}, "height_over_the_clean_face's_outermost_heavy_atom_ang": -0.5, "binding_energy_eV": {"r²SCAN": 288.32, "HSE06": 288.36, "PBEsol": 288.38}, "shifts": [{"from": "free AlMeCl2's C bonded to 3 H and Al", "eV": {"r²SCAN": -2.05, "HSE06": -2.06, "PBEsol": -2.08}, "initial-state_part_in_r²SCAN_eV": -1.19, "final-state_part_in_r²SCAN_eV": -0.86}], "in_r²SCAN": {"bader_charge_without_and_with_the_hole_e": [-0.73, -1.4], "species'_gain_of_bader_electrons_with_the_hole": 0.09, "correction_for_the_hole's_images_already_included_eV": 2.21}}, {"line": "O 1s", "atom": "O4", "which_is": "surface O bonded to H and Si, and to Al of the species", "atoms_like_it_with_itself": 1, "bond_lengths_ang": {"H": [0.97], "Si": [1.7], "species Al": [1.92]}, "height_over_the_clean_face's_outermost_heavy_atom_ang": -3.4, "binding_energy_eV": {"r²SCAN": 539.48, "HSE06": 539.44, "PBEsol": 539.31}, "shifts": [{"from": "the substrate's own line", "eV": {"r²SCAN": 2.21, "HSE06": 2.21, "PBEsol": 2.09}, "initial-state_part_in_r²SCAN_eV": 2.0, "final-state_part_in_r²SCAN_eV": 0.21}], "in_r²SCAN": {"bader_charge_without_and_with_the_hole_e": [-1.54, -0.96], "correction_for_the_hole's_images_already_included_eV": 2.08}}], "agreement_of_the_functionals": {"shifts_whose_sign_they_agree_on": 4, "shifts_whose_sign_they_disagree_on": 0, "their_mean_span": "0.07 eV, or 3% of the shifts' mean size"}, "clean_face's_top_atoms'_binding_energies_in_r²SCAN_eV": ["C bonded to 3 H and Si, 0.0 Å deep: 289.00", "O bonded to H and Si, 3.3 Å deep: 537.76", "O bonded to 2 Si, 2.7 Å deep: 536.72", "C bonded to 3 H and Si, 0.8 Å deep: 288.84", "C bonded to 3 H and Si, 1.9 Å deep: 288.60"], "structure": {"about": "In Å, with z along the outward normal. The atoms with lines are numbered, and the rest of the species and the slab's nearest atoms follow.", "cell_ang": [[12.857, 0.0, 0.0], [-2.052, 12.692, 0.0], [0.0, 0.0, 23.0]], "atoms": ["Al1 0.00 0.00 0.00", "Cl2 -1.32 -1.55 -0.64", "C3 -0.77 1.35 1.16", "O4 0.29 0.92 -1.66", "H -0.67 2.36 0.76", "H -0.32 1.36 2.16", "H -1.84 1.17 1.29", "Cl 1.93 -0.85 0.44", "H 0.12 1.88 -1.62", "Si 0.40 0.26 -3.22", "H 3.42 -1.75 -1.29", "H 0.15 4.44 2.03", "H 1.90 1.89 0.93", "O 1.15 -1.13 -3.02", "H -3.09 -1.13 1.42", "O 1.26 1.30 -4.09", "O -1.06 0.07 -3.82", "H 1.81 3.35 -0.07", "H -0.34 -3.35 1.36", "H -4.04 1.20 -0.55", "H -4.21 -0.25 2.46", "H -3.62 -3.34 0.21", "C 2.35 2.87 0.74", "H -1.30 5.33 1.57", "H 5.06 -0.71 0.28", "O -3.41 -0.40 -2.73", "H 2.21 3.46 1.65", "C -4.13 -1.07 1.74", "C -0.23 5.43 1.76", "O 0.77 3.72 -3.28", "O 0.29 -3.62 -2.68", "H 4.23 0.84 2.13"]}, "run_times": ["the ground state of a slab in VASP, in PBEsol and then r²SCAN and then HSE06, with its answer to a field (167 atoms): 1,695 s on 16 vCPUs (AMD EPYC).", "a core hole of a slab in VASP, in PBEsol and then r²SCAN and then HSE06, 4 runs (167 atoms): 963 to 1,400 s each on 16 vCPUs (AMD EPYC)."]}